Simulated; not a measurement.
{"formula": "LaNiIn", "space_group": "Pnma", "property": "relaxed structure and formation energy", "method": {"name": "r²SCAN", "program": "dft", "known_error": "On alloys and other crystals with few anions or none in our tests, it missed measured formation enthalpies by 0.05 eV per atom and volumes by 1.5% on average. Its competing phases and elements may have used any of our builds. Put on one zero, their energies agreed within 0.13 meV per atom in nine of ten, but about one magnetic run in fifty ended in another state."}, "notes": ["A learned potential took the relaxation's first steps, and DFT finished it. No distortion of lower symmetry was looked for, except any that an order of spins or orbitals brings, so the crystal may be unstable against one.", "The hull is built from a list of measured and predicted phases of these elements, in the same method. Most of those were relaxed by a learned potential and then loosely by DFT, which in a few left the potential's cell as it was.", "In our tests the cohesive energies of 22 transition metals missed by 0.4 eV per atom on average, and a compound carries its elements' errors in proportion.", "The states at the Fermi level are averaged over about 0.1 eV.", "The formation energy is relative to double hcp La, ferromagnetic fcc Ni and tetragonal In."], "caution": "Some of these results are doubtful; see the notes after them.", "values": {"formation_energy_eV_per_atom": -0.497, "energy_above_hull_meV_per_atom": 46, "cohesive_energy_eV_per_atom": 4.16, "band_gap_eV": 0.0, "states_at_fermi_level_per_eV_per_atom": 0.39, "unenhanced_sommerfeld_coefficient_mJ_per_K2_per_mol_of_atoms": 0.91, "density_g_per_cm3": 7.78, "volume_Å3_per_atom": 22.22, "magnetic_order": "none", "dimensions_of_bonding": 3, "is_polar": false, "nearest_neighbours_Å": {"Ni–In": 2.7, "La–Ni": 2.75}, "neighbours": {"La": "5 Ni (1 at 2.75, 2 at 3.16 and 2 at 3.30 Å), 6 In at 3.23 to 3.54 Å and 4 La (2 at 3.63 and 2 at 3.84 Å)", "Ni": "4 In (1 at 2.70, 1 at 2.71 and 2 at 2.81 Å) and 5 La (1 at 2.75, 2 at 3.16 and 2 at 3.30 Å)", "In": "4 Ni (1 at 2.70, 1 at 2.71 and 2 at 2.81 Å), 2 In at 3.23 Å and 6 La at 3.23 to 3.54 Å [distorted cuboctahedron]"}, "lowest_mixture_of_other_formulas": [{"formula": "La3Ni2In3", "space_group": "C2/m", "share_of_atoms": 0.667, "formation_energy_eV_per_atom": -0.55, "structure_is_from": "OQMD"}, {"formula": "LaNi2In", "space_group": "Pmma", "share_of_atoms": 0.333, "formation_energy_eV_per_atom": -0.423, "structure_is_from": "the Materials Project"}], "energy_above_that_mixture_meV_per_atom": 10}, "structure": {"cell": {"a": 7.237, "b": 4.622, "c": 7.971}, "sites": [["La", "4c", 0.0519, 0.25, 0.1691], ["Ni", "4c", 0.2679, 0.25, 0.8845], ["In", "4c", 0.1371, 0.25, 0.5665]], "relaxed_in": "r²SCAN", "before_relaxation": {"source": "a calculated one from the Alexandria database", "space_group": "Pnma", "cell": {"a": 7.242, "b": 4.581, "c": 8.168}, "sites": [["La", "4c", 0.0471, 0.25, 0.1727], ["Ni", "4c", 0.2646, 0.25, 0.8808], ["In", "4c", 0.1399, 0.25, 0.5638]]}}, "notes_on_the_results": {"notes": ["The crystal lies 46 meV per atom above another structure of this formula, one from OQMD in space group C2/m. That structure has a formation energy of −0.543 eV per atom and 22.8 Å³ per atom, and is listed with 6 atoms in its primitive cell. On its own mesh of k-points, that structure's gap is zero in r²SCAN.", "Another structure of this formula, one from the Materials Project in space group P-62m, lies 4 meV per atom below the crystal, which counts as a tie, and has nearly the same volume.", "No lower state came from starting with parallel spins."]}, "run_times": {"relaxation_and_ground_state": ["The learned potential PET-OMat, first guess at the structure, which DFT may not use (12 atoms): 10 s on 4 vCPUs (Intel Xeon).", "r²SCAN single point, 5 runs (12 atoms): from 22 s (128 k-points, light settings) to 67 s (128 k-points, spin-polarised, light settings) on 4 vCPUs (Intel Xeon), summing to 3.9 min.", "r²SCAN relaxation (12 atoms, 144 k-points, 7 steps): 19 s on 16 vCPUs (Intel Xeon).", "r²SCAN single point with band energies (12 atoms, 168 k-points, bands at 174 k-points): 36 s on 16 vCPUs (Intel Xeon).", "Together these used 31 vCPU-minutes."]}}